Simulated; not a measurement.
{"formula": "Bi2ZnTiO6", "space_group": "Amm2", "property": "band gap", "method": {"name": "HSE06, without phonons or spin–orbit coupling, but for the values that name the coupling", "program": "dft", "known_error": "In our tests on 25 oxides of early transition metals to which it gave 2 to 4 eV, HSE06 missed the measured gap, mostly an edge of absorption, by 0.4 eV on average, and was usually too wide."}, "notes": ["The change that spin–orbit coupling makes to the gap is from HSE06 made self-consistent with it.", "Coordinates of k are in the reciprocal axes of the conventional cell."], "structure": {"cell": {"a": 7.435, "b": 5.894, "c": 6.342}, "sites": [["Bi", "4c", 0.2314, 0, 0], ["Zn", "2a", 0, 0, 0.426], ["Ti", "2b", 0.5, 0, 0.4308], ["O", "4c", 0.2588, 0, 0.3328], ["O", "4d", 0, 0.2211, 0.0871], ["O", "4e", 0.5, 0.2475, 0.5985]], "relaxed_in": "r²SCAN", "starting_structure": "a calculated one from the Materials Project"}, "values": {"band_gap_eV": 3.89, "gap_type": "indirect", "valence_top_at": "Γ", "conduction_bottom_at": "zone-boundary point k = (0, 0.5, 0.5)", "least_direct_gap_eV": 4.11, "least_direct_gap_at": "zone-boundary point k = (0, 0.5, 0.5)", "band_gap_with_spin_orbit_eV": 3.59, "least_direct_gap_with_spin_orbit_eV": 3.82}, "ground_state": {"method": "r²SCAN", "program": "dft", "energy_above_hull_meV_per_atom": 53, "band_gap_eV": 3.19, "band_gap_with_spin_orbit_eV": 2.9, "magnetic_order": "none"}, "notes_on_the_results": {"notes": ["The remaining notes are on the crystal's structure and ground state.", "Another structure of this formula, one from the Materials Project in space group Cm, lies 18 meV per atom below the crystal."]}, "run_times": {"this_property": ["HSE06 single point with band energies, 2 runs (10 atoms): 9 s (32 k-points, bands at 2 k-points) and 14 s (63 k-points, bands at 8 k-points) on 16 vCPUs (AMD EPYC).", "HSE06+SOC single point with band energies (10 atoms, 32 k-points, bands at 2 k-points): 53 s on 16 vCPUs (AMD EPYC).", "Together these used 20 vCPU-minutes."]}}